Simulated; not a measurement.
{"material": "amorphous Al₇₂Si₂₀La₈ oxide", "family": "silicate, aluminate and oxynitride glasses", "design": {"Al": 72, "Mg": 0, "Sr": 0, "La": 8, "Y": 0, "Sc": 0, "Ta": 0, "Ti": 0, "nitrogen": 0}, "nominal_atomic_percent": {"Al": 27.69, "Si": 7.69, "La": 3.08, "O": 61.54}, "method": "A learned potential (a NEP fitted to r²SCAN) cooled 16 melts of about 399 atoms from 3400 K at 7 K/ps in LAMMPS. Anions were kept from pairing in the melts, and any percentage of N in the name is of the anions. The densities and neighbours are the potential's, at 300 K, over the 16 that stayed amorphous. The mean coordination counts the anions around a cation, which lie within 2.4 Å of Al, 3.2 Å of La and 2.1 Å of Si. The neighbours are counted in the same way. The rest are means over small cells, which the potential quenched faster. r²SCAN in the DFT code relaxed the atoms without spin, in a cell whose volume the potential had set, and HSE06 was run on the result. A gap lies between a cell's highest filled and lowest empty levels at Γ, so tail and defect states count. The formation energy is from the elements' crystals and O₂ and N₂ molecules, with no correction. The quench is many orders of magnitude faster than any real melt's, and the glass has no hydrogen or pores, so a deposited film may be denser or lighter. This composition may crystallise or unmix when it is really melted.", "check_against_measurements": {"summary": "This method's density was compared with 56 measurements on bulk silicate, aluminate and oxynitride glasses, of which 23 were new after the potential's last refit. It was 4% low on average and 11% low at worst, in the only glass with Ta, and a change between two glasses was off by 3.7% (root mean square). Only one glass had Ti, and every one with nitrogen also had Mg, Sr, Sc, Y or La. The number density is the same quantity over the known mean mass, so it has the same errors. No deposited film was compared, and nor was any gap, formation energy or coordination number.", "properties": {"density": {"bar": "met", "least_change_taken_as_resolved": "8%"}, "number density": {"bar": "met", "least_change_taken_as_resolved": "8%"}}}, "density_g_per_cm3": {"mean": 3.151, "standard_error": 0.011}, "atoms_per_nm3": {"mean": 79.856, "standard_error": 0.251}, "mean_coordination": {"mean": 4.546, "standard_error": 0.01}, "formation_energy_ev_per_atom": {"mean": -3.143, "standard_error": 0.01}, "r2scan_gap_ev": {"mean": 4.253, "standard_error": 0.076}, "hse06_gap_ev": {"mean": 5.4, "standard_error": 0.089}, "each_glass_density_g_per_cm3": [3.141, 3.143, 3.191, 3.177, 3.21, 3.157, 3.112, 3.078, 3.077, 3.184, 3.093, 3.167, 3.153, 3.112, 3.212, 3.205], "neighbours": {"Al": {"O": {"number": 4.376, "distance_angstrom": 1.817}}, "La": {"O": {"number": 7.391, "distance_angstrom": 2.602}}, "Si": {"O": {"number": 4.016, "distance_angstrom": 1.636}}}, "small_cells": {"asked": 6, "relaxed": 6, "with_hse06": 6, "whose_relaxation_ended_early": 0, "with_crystalline_order": 0}, "run_times": ["a learned potential's quench at 7 K/ps in LAMMPS, 4 melts to a run, 4 runs (398 to 400 atoms): 3,447 to 4,974 s each on 4 vCPUs (AMD EPYC).", "a learned potential's quench of 6 small cells in LAMMPS (78 atoms): 244 s on 4 vCPUs (AMD EPYC).", "r²SCAN relaxation, 6 runs (78 atoms): 23 to 62 s each on 16 vCPUs (AMD EPYC, Intel Xeon).", "r²SCAN single point, 6 runs (78 atoms): 6 to 15 s each on 16 vCPUs (AMD EPYC, Intel Xeon).", "HSE06 single point, 6 runs (78 atoms): 13 to 35 s each on 16 vCPUs (Intel Xeon)."]}